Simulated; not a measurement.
{"formula": "Zn2BeWN4", "space_group": "Pmn2_1", "property": "band gap", "method": {"name": "HSE06, without phonons or spin–orbit coupling, but for the values that name the coupling", "program": "dft", "known_error": "In our tests on 150 semiconductors to which it gave 1 to 4 eV, HSE06 missed the measured gap by 0.3 eV on average, and was up to about 1 eV too narrow in ionic ones."}, "notes": ["HSE06's band edges were sought on its k-mesh, at points where the ground state's bands lie at or near their edges, and where its own levels pointed to a narrower gap. So a place that symmetry doesn't fix is usually taken from those bands, and is only rough.", "The change that spin–orbit coupling makes to the gap is from HSE06 made self-consistent with it.", "In our tests on 16 gaps under 4 eV, HSE06 with the coupling was 0.2 eV narrower than measured on average, and it can be 1 eV narrower in an ionic crystal.", "Coordinates of k are in the reciprocal axes of the conventional cell."], "structure": {"cell": {"a": 6.227, "b": 5.519, "c": 5.113}, "sites": [["Zn", "4b", 0.2491, 0.1674, 0], ["Be", "2a", 0, 0.6695, 0], ["W", "2a", 0, 0.3429, 0.5023], ["N", "2a", 0, 0.3729, 0.1408], ["N", "2a", 0, 0.648, 0.6539], ["N", "4b", 0.2435, 0.8159, 0.1016]], "relaxed_in": "r²SCAN", "starting_structure": "a calculated one from the Alexandria database"}, "values": {"band_gap_eV": 3.95, "gap_type": "indirect", "valence_top_at": "near k = (0, 0, 0.41)", "conduction_bottom_at": "zone-boundary point k = (0, 0.5, 0)", "least_direct_gap_eV": 4.01, "least_direct_gap_at": "near k = (0, 0.4, 0)", "band_gap_with_spin_orbit_eV": 3.89, "least_direct_gap_with_spin_orbit_eV": 3.96}, "ground_state": {"method": "r²SCAN", "program": "dft", "energy_above_hull_meV_per_atom": 23, "band_gap_eV": 3.09, "band_gap_with_spin_orbit_eV": 3.02, "magnetic_order": "none"}, "run_times": {"this_property": ["HSE06 single point with band energies, 2 runs (16 atoms): 14 s (36 k-points, bands at 9 k-points) and 19 s (24 k-points, bands at 3 k-points) on 16 vCPUs (Intel Xeon).", "HSE06+SOC single point with band energies (16 atoms, 24 k-points, bands at 3 k-points): 52 s on 16 vCPUs (AMD EPYC).", "Together these used 23 vCPU-minutes."]}}